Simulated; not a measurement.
{"formula": "BaLa2Mg9", "space_group": "R-3m", "property": "orbital make-up of the electronic states", "method": {"name": "r²SCAN, with Löwdin's projections of the states", "program": "our DFT code", "known_error": "In our tests on 61 crystals, our DFT code and VASP agreed within 0.05 eV on a centre and 1 point on a share nine times in ten, but another choice of orbitals often changes a share by 10 to 60% of itself, and typically moves a centre by 0.1 eV, or by 0.3 for an early metal's d and 0.7 for a metal's p."}, "notes": ["Our DFT code projects the states on free atoms' orbitals, made orthogonal by Löwdin's method, and our own script averages over energy, so counts and shares are approximate.", "A shell's centre is the mean energy of the middle 80% of its filled states, over all its element's atoms, and its marks are the means around their 10% and 90% points. Its count includes its share of the bonds, so a formally empty shell has one too.", "Energies are from the Fermi level, and states are counted down to −12 eV, or −17 for Ba 5p and La 5d. A shell may have gaps between its marks, so its centre is a mean and needn't be a level. Weight in a distant band can pull a mark far out, and the centre too.", "Densities of states are of both spins, and are converged to about 5%, except beside narrow peaks and in dips. Those at the Fermi level are averaged over about 0.1 eV, so beside a steep edge they take in its tail.", "The empty d shell of Ba is projected on for the shares, and not for the counts.", "The d shells of Ba and La are wide enough to take in part of the neighbours' states, so their weight in the filled states and at the Fermi level can be too high.", "The f shell of La is empty in the free atom, so its count is mixed in from other states, and its weight in the filled states and at the Fermi level depends much on the projection.", "These states are calculated without spin–orbit coupling, which would split Ba 5p."], "caution": "Some of these results are doubtful; see the notes after them.", "values": {"filled_shells": {"Ba 5p": {"electrons_per_atom": 6.0, "centre_eV": -13.92, "lower_mark_eV": -14.0, "upper_mark_eV": -13.8}, "La 5d": {"electrons_per_atom": 2.8, "centre_eV": -1.07, "lower_mark_eV": -3.0, "upper_mark_eV": -0.2}, "La 4f": {"electrons_per_atom": 0.1, "centre_eV": -0.6, "lower_mark_eV": -2.0, "upper_mark_eV": -0.1}}, "states_at_the_fermi_level_per_eV_per_atom": 0.8, "mean_states_per_eV_per_atom_in_ranges_from_the_fermi_level": {"−1.5 to 0 eV": 0.61, "−0.3 to 0 eV": 0.79, "0 to 0.3 eV": 0.88, "0 to 1.5 eV": 0.74}, "shares_at_the_fermi_level_percent": {"La 5d": 40, "Ba 5d": 12, "La 4f": 3, "the rest": 44}, "states_at_the_fermi_level_per_eV_per_atom_of_its_element": {"Ba 5d": 1.18, "La 5d": 1.92, "La 4f": 0.15}}, "structure": {"cell": {"a": 6.258, "c": 30.59}, "sites": [["Ba", "3a", 0, 0, 0], ["La", "6c", 0, 0, 0.1482], ["Mg", "3b", 0, 0, 0.5], ["Mg", "6c", 0, 0, 0.3343], ["Mg", "18h", 0.1654, 0.8346, 0.2492]], "relaxed_in": "r²SCAN", "starting_structure": "a calculated one from the Alexandria database"}, "ground_state": {"method": "r²SCAN", "program": "our DFT code", "energy_above_hull_meV_per_atom": 28, "magnetic_order": "none"}, "notes_on_the_results": {"notes": ["Within 1.5 eV of the Fermi level the density of states, per eV and atom and averaged over about 0.1 eV, is highest (1.54) at the upper end of that range. Within 1.5 eV of the Fermi level it is lowest (0.20) at +0.95 eV.", "The rest of the states lies in shells that aren't named, such as most elements' outer s, or in no orbital, as between the atoms. At the Fermi level it is so large that the named shells are a poor description. Most metals' empty p shells aren't projected on, so their neighbours' counts and shares take in part of that weight."]}, "run_times": {"this_property": ["Our DFT code, r²SCAN single point with density of states, 2 runs (12 atoms, 7×7×7 k-mesh, 12×12×12 k-mesh for the density of states): 33 to 36 s each on 16 vCPUs (AMD EPYC).", "Of these, the runs added for the analysis of the shells (methods run: r²SCAN) used 8.8 vCPU-minutes.", "Of these, the runs added for the analysis of the Fermi level (methods run: r²SCAN) used 9.6 vCPU-minutes.", "A calculation may also rest on runs that weren't added for it."]}}